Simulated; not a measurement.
{"formula": "BaCrTeO6", "space_group": "C2", "property": "effective masses", "method": {"name": "r²SCAN without spin–orbit coupling or phonons, as the bare bands' conductivity masses, averaged over each edge's carriers at 300 K", "program": "The DFT code and BoltzTraP2 26.3.1", "known_error": "We have no test on magnets or on bands as narrow as its electrons' and holes', whose masses depend strongly on the functional, and whose real carriers often hop as small polarons."}, "notes": ["A carrier's mass is the harmonic mean over directions.", "The distance to the next band is the least at one k-point, among the states within 0.1 eV of the edge.", "The masses are averaged over magnetic domains.", "The moments are held in their order, which a real crystal may have lost at 300 K. Another order, even of nearly the same energy, can halve or double a heavy mass.", "Values are capped at 50 mₑ. A heavier mass is only rough, and the interpolation's noise can make it far too light.", "The remaining notes are on the crystal's structure and ground state.", "r²SCAN can choose the wrong magnetic order, or give one to a crystal that really has none."], "caution": "Some of these results are doubtful; see the notes after them.", "structure": {"cell": {"a": 5.215, "b": 8.814, "c": 5.781, "beta": 91.28}, "sites": [["Ba", "2a", 0, 0, 0], ["Cr", "2b", 0, 0.6728, 0.5], ["Te", "2b", 0, 0.3308, 0.5], ["O", "4c", 0.1094, 0.4986, 0.6883], ["O", "4c", 0.1949, 0.1919, 0.6893], ["O", "4c", 0.1955, 0.7982, 0.6893]], "relaxed_in": "r²SCAN", "starting_structure": "a calculated one from the Alexandria database"}, "values": {"electron_mass_mₑ": 20, "electron_masses_by_direction_mₑ": {"at 7° from [101]": 8.6, "along [10−1]": "over 50", "along b": "over 50"}, "electron_density_of_states_mass_mₑ": 17, "effective_density_of_conduction_states_at_300_K_per_cm3": 1.8e+21, "distance_to_the_next_conduction_band_of_its_spin_eV": 1.32, "hole_mass_mₑ": 7.8, "hole_masses_by_direction_mₑ": {"along b": 5.3, "at 3° from [10−1]": 7.9, "at 9° from [101]": 14}, "hole_density_of_states_mass_mₑ": 8.2, "effective_density_of_valence_states_at_300_K_per_cm3": 5.8e+20, "distance_to_the_next_valence_band_of_its_spin_eV": 0.2}, "ground_state": {"method": "r²SCAN", "program": "dft", "energy_above_hull_meV_per_atom": 30, "magnetic_order": "antiferromagnetic"}, "notes_on_the_results": {"notes": ["Electrons: 8.64 mₑ at 7° from [101], 52 along [10−1] and 58 along b, with a harmonic mean of 19.7. Their density-of-states mass, with all bands and valleys, is 17.0 mₑ. At the edge's own wavevector, the next band of its spin lies 1.38 eV higher. Among the states within 0.1 eV of the edge, that vertical distance falls to about 1.32 eV.", "The gap of these bands, 0.93 eV, is well under HSE06's, 2.89, but HSE06 can overstate the gaps of such compounds, so either may be the nearer.", "The magnetic cell is twice as large as the crystal's primitive cell. That folds the bands, so the next band can be the same one, brought from another wavevector.", "The remaining notes are on the crystal's structure and ground state.", "Without a U, the gap in r²SCAN of a compound with moments on an open d shell can be several times too narrow."]}, "run_times": {"this_property": ["r²SCAN single point with band energies, 5 runs (18 atoms, 150 k-points, spin-polarised): from 28 s (bands at 1 k-point) to 1.7 min (bands at 320 k-points) on 16 vCPUs (AMD EPYC), summing to 6.1 min.", "BoltzTraP2, band interpolation and Boltzmann transport (18 atoms, 6 bands, 300 irreducible k-points): 5 s on 4 vCPUs (AMD EPYC).", "Together these used 98 vCPU-minutes."]}}